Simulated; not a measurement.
{"formula": "La4SiSb2", "space_group": "I-42d", "property": "electric field gradients and quadrupole couplings", "method": {"name": "r²SCAN+rVV10", "program": "dft", "known_error": "In our tests on 74 crystals, none a known magnet or with a U, 83 quadrupole couplings lay typically 10% from the measured ones, but small ones can be far off, and in four salts with nearly degenerate d orbitals Fe's Mössbauer splittings were mostly 1.6 to 3 times too large."}, "notes": ["The gradients are for atoms at rest. Vzz is the tensor's principal value of largest size. A coupling is the size of eQVzz/h, for the isotope's tabulated quadrupole moment Q (Stone, IAEA, INDC(NDS)-0833, 2021).", "Spin–orbit coupling is left out, which can move the gradients at and beside Sb. In our tests it moved some heavy elements' by next to nothing, and Bi's in Bi₂Se₃ by over half.", "The gradients are those of the magnetic state, whose order, uneven filling of the orbitals or slight distortion can give a site a gradient or an asymmetry that the structure's symmetry forbids. Where it makes a site's atoms differ, the largest is given. An NQR line leaves out the hyperfine field of that order, which would split it."], "caution": "Some of these results are doubtful; see the notes after them.", "structure": {"cell": {"a": 9.505, "c": 9.678}, "sites": [["La", "16e", 0.069, 0.1913, 0.2966], ["Si", "4a", 0, 0, 0], ["Sb", "8d", 0.3842, 0.25, 0.125]], "relaxed_in": "r²SCAN+rVV10", "starting_structure": "a guess, made by putting other elements into another crystal's structure, and relaxing or resizing it with learned potentials"}, "values": {"sites": {"La": {"Vzz_1e21_V_per_m2": -6.91, "asymmetry": 0.87, "isotope": "139La", "quadrupole_coupling_size_MHz": 34.4, "highest_NQR_line_MHz": 6.79}, "Si": {"Vzz_1e21_V_per_m2": 2.1, "asymmetry": 0.0}, "Sb": {"Vzz_1e21_V_per_m2": -6.4, "asymmetry": 0.98, "isotope": "121Sb", "quadrupole_coupling_size_MHz": 84.0, "highest_NQR_line_MHz": 22.3}}}, "ground_state": {"method": "r²SCAN+rVV10", "program": "dft", "energy_above_hull_meV_per_atom": 7, "magnetic_order": "ferromagnetic", "kind_of_order_is_decided_in_this_method": false}, "notes_on_the_results": {"notes": ["By Löwdin's projections, Sb's p orbital along the axis of Vzz holds 1.29 electrons, and the two across it 1.26 each on average. These counts move charge from anions to cations, so they compare only between sites with like neighbours, and to about 0.03 electron. In our tests an imbalance of under 0.2 electron followed the gradient poorly.", "At La and Si, a coarser mesh of k-points may change the gradient by up to a quarter, or by 0.04 × 10²¹ V/m² where it is small.", "Where the asymmetry is near 1, Vzz's sign and axis say little.", "The remaining notes are on the crystal's structure and ground state.", "The magnetic order is undecided, since the lowest states are too close to rank with confidence. DFT often gives a metal weak moments that the real one lacks, so this one's may not be real."]}, "run_times": {"this_property": ["r²SCAN+rVV10 single point with electric field gradients, 2 runs (14 atoms, spin-polarised): 73 s (6×6×6 k-mesh) and 1.7 min (8×8×8 k-mesh) on 16 vCPUs (AMD EPYC).", "r²SCAN+rVV10 single point (14 atoms, 6×6×6 k-mesh, spin-polarised): 91 s on 16 vCPUs (AMD EPYC).", "Together these used 71 vCPU-minutes."]}}